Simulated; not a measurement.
{"property": "hyperfine couplings of a paramagnetic defect, as ESR and ENDOR would see them", "host": "wurtzite AlN", "formula": "AlN", "defect": "Zr on a site of Al next to a vacancy of Al", "symbol": "Zr_Al–v_Al", "charge": 1, "spin_S": "3/2", "method": "Every coupling is calculated by DFT, and not measured, in the plane-wave PAW program VASP 6.6.1 (a patched build), with the tensors as in Szász, Hornos, Marsman and Gali (Phys. Rev. B 88, 075202). Each is under its method's name: the screened hybrid HSE06; DD-PBE0, an unscreened hybrid with a share of 1/ε∞ = 0.236 of exact exchange (with ε∞ from r²SCAN in our DFT code); the meta-GGA r²SCAN; or the GGA PBEsol. With less exact exchange a trapped carrier tends to spread further. The cell has 160 sites, on r²SCAN's lattice from our DFT code, with the Γ point alone, a cutoff of 400 eV and the PAW files Al_GW, N and Zr_sv_GW. The starting structure and the spin came from an earlier search over sites, shapes and spins, in r²SCAN and HSE06 in our DFT code. HSE06 relaxed it at that spin, aiming at forces under 0.05 eV/Å. Each method was then made self-consistent at that one structure and spin, from HSE06's orbitals. To show the one k-point's error, which is probably smaller in the hybrids, PBEsol was also run on a 2×2×2 Monkhorst–Pack mesh. The contact term includes VASP's perturbative term for the core's polarisation at N, which VASP finds with a GGA's potential in every method. It leaves out the frozen core's polarisation at Al and Zr. No zero-field splitting is given, since this method can't give one for spins on heavier atoms or on separate anions. The calculation is scalar-relativistic, with no spin–orbit coupling, and so has no g shift and no orbital term. It has no vibrations either. Nuclear spins, moments and abundances are from EasySpin's table, after Stone (IAEA INDC(NDS)-0658 and 0650).", "lab_check": "For nuclei other than transition-metal guests' own, the method passed its check against 73 measured couplings of 45 centres: HSE06's median error in a coupling's size was 7%, with 65 within 30%. DD-PBE0's was 7%, r²SCAN's 10% and PBEsol's 19%. HSE06's median error in 16 measured quadrupole couplings' sizes was 8%, and 58 of 71 centres had the point group of their source's model. Signs weren't checked, and many of the measured values were read from abstracts or from others' tables. Another 8 measured centres have no finished calculation.", "known_error": "In tests in HSE06 on a few centres, the largest coupling of the atom with the most spin changed by up to 7% in a cell twice as large (5 centres, in SiC, AlN, Si₃N₄ and HfO₂), by up to 3% with a higher cutoff and finer grids (9 centres), and by under 1% when relaxed further (10). In the first two of those tests, weaker couplings changed by up to 11% and 6%. All of those were at the Γ point. For five more centres in smaller cells of InGaZnO₄, In₂O₃ and ZnO, three of them at a mean-value point, the higher cutoff and finer grids changed none by over 4%. In narrower gaps the spin reaches further, and the errors are larger: for Se⁺ in Si, in PBEsol, 512 sites on a mesh changed the nearest Si's coupling by about 20%, and a weaker one by over a factor of two. Each PAW file was tested on a few small radicals or free ions, against all-electron X2C in PySCF in the same functional, with the coupling's operator by our own code. Each isotope below has VASP's error in a for the worst test with s-like spin, and for the worst with pure p or d spin, whose a comes from polarisation alone, where there was such a test. Those errors are percentages of the all-electron HSE06 value, and a positive one lies on the side away from zero. With p or d spin, much of r²SCAN's and PBEsol's difference from HSE06 in a is this error in the core's treatment, so b and the atoms' spins compare the functionals more fairly. The field gradients weren't tested in that way. Quadrupole couplings of B, Zn, Ga, Ge and In may be somewhat off. Searching 61 defects again, with three times the random moves, found a lower state at 7 of their 183 stable charges (4%).", "definitions": "Couplings are for H = S·A·I, with the state's whole spin S, and include the sign of the isotope's magnetic moment. The isotropic part a is the contact term. The axial part b is half of the dipolar principal value of largest size, so an axial tensor has a + 2b along its axis and a − b across it. At g = 2, 28.0 MHz splits a line by 1 mT. Vzz is the electric field gradient's principal value of largest size, and η is |Vxx − Vyy|/|Vzz|. In the methods other than HSE06, b and Vzz are from the principal values whose axes lie nearest to HSE06's. An atom's spin is the net spin, in electrons, of all the space that is nearer to it than to any other atom, so a vacancy's is shared among its neighbours. The parts by angular momentum are those within its PAW sphere, which misses much of a diffuse orbital and can take in some of a neighbour's. Places are in Å from the defect's middle. They and the axes are in the Cartesian frame of the primitive cell below. A small v is a vacancy.", "notes": ["Another state, with Sz = 1/2, was relaxed too, and in HSE06 lies 0.01 eV above this one, which is too close to tell which is the ground state. That one has opposed spins, and so is a mixture of spin states, whose own energies usually lie further apart.", "The quadrupole coupling of Al may be somewhat too small, through its PAW file.", "A small a of Zr is rough, and wasn't used in finding the point group. The couplings were calculated with VASP's fine grid doubled. "], "structure_in_HSE06": {"in_words": "One Zr lies on a 4-fold site of Al, with 5 N at 1.96 to 2.93 Å. A 4-fold site of Al is empty, 2.93 Å from the Zr.", "atoms_as_element_x_y_z_spin": ["Zr 0.76 0.44 1.17 -0.01", "N -0.90 -0.52 0.78 0.14", "N 2.49 -0.55 0.68 0.00", "N 0.77 2.44 0.68 0.00", "N 0.79 0.46 3.27 0.00", "N 1.02 0.59 -1.74 0.81", "N -2.52 0.58 -1.83 0.84", "N -0.76 -2.49 -1.83 0.84"]}, "spin_on_all_atoms_by_element": {"HSE06": {"Al": 0.03, "N": 2.98, "Zr": -0.01}, "DD-PBE0": {"Al": 0.03, "N": 2.98, "Zr": -0.01}, "r²SCAN": {"Al": 0.01, "N": 2.99, "Zr": -0.01}, "PBEsol": {"Al": 0.07, "N": 2.93, "Zr": 0.0}, "PBEsol on the mesh": {"Al": 0.07, "N": 2.93, "Zr": 0.0}}, "isotopes": {"⁹¹Zr": {"I": "5/2", "γ/2π_MHz/T": -3.975, "Q_barn": -0.176, "natural_abundance_percent": 11.22, "tests_on_radicals": {"with pure d spin": {"all_electron_a_in_HSE06_MHz": 241, "VASP's_error_percent": {"HSE06": 16, "r²SCAN": 58}}, "with s-like spin": {"all_electron_a_in_HSE06_MHz": -255, "VASP's_error_percent": {"HSE06": -12, "r²SCAN": -9, "PBEsol": -10}}, "VASP's_error_in_b_in_HSE06_percent": 0}}, "¹⁴N": {"I": "1", "γ/2π_MHz/T": 3.078, "Q_barn": 0.02044, "natural_abundance_percent": 99.632, "tests_on_radicals": {"with s-like spin": {"all_electron_a_in_HSE06_MHz": 127, "VASP's_error_percent": {"HSE06": 2, "r²SCAN": 13, "PBEsol": 5}}, "with pure p spin": {"all_electron_a_in_HSE06_MHz": 26.2, "VASP's_error_percent": {"HSE06": 6, "r²SCAN": 67, "PBEsol": 22}}, "VASP's_error_in_b_in_HSE06_percent": 3}}, "²⁷Al": {"I": "5/2", "γ/2π_MHz/T": 11.103, "Q_barn": 0.1466, "natural_abundance_percent": 100.0, "tests_on_radicals": {"with s-like spin": {"all_electron_a_in_HSE06_MHz": 640, "VASP's_error_percent": {"HSE06": -1, "r²SCAN": -5, "PBEsol": 0}}, "with pure p spin": {"all_electron_a_in_HSE06_MHz": -118, "VASP's_error_percent": {"HSE06": 4, "r²SCAN": 11, "PBEsol": -4}}, "VASP's_error_in_b_in_HSE06_percent": 0}}}, "about_the_shells": "No symmetry was imposed on the runs. The approximate point group has those of the crystal's operations that keep the nearby atoms within 0.07 Å (0.2 Å in a flexible network, if its bonds match), and the main spins and their couplings within 15%, in HSE06 or on a mesh if one was run. Spins and tensors are averaged over it, since the supercell and its k-point often have less symmetry than the defect. Where they split like nuclei by more than that, the group found is too low. A shell is the nuclei of one element that lie about as far from the defect's middle and whose principal values match within about 5% of the largest, by symmetry or by chance. Its values are their mean, and its place, neighbours and axis are those of one of them. Only the defect's own atoms, those with the most spin and the most strongly coupled are given, and none that lies nearly as close to the defect's image in the next cell. The values are for one frozen structure, whose spin can be gathered on fewer atoms than ESR finds. A real centre that hops or tunnels between like distortions shows their average, and one on another of the host's sites may differ.", "approximate_point_group": "Cs", "shells": [{"nucleus": "⁹¹Zr", "count": 1, "role": "the defect's own", "place_Å": "0.76 0.44 1.17", "from_the_nearest_atom_with_the_most_spin_Å": 4.45, "neighbours": "5 N at 1.96 to 2.93 Å", "spin_on_each_atom": {"HSE06": -0.007, "DD-PBE0": -0.006, "r²SCAN": -0.005, "PBEsol": 0.002, "PBEsol on the mesh": 0.002}, "spin_in_its_sphere_in_HSE06": {"s": -0.001, "d": -0.005}, "isotropic_a_MHz": {"HSE06": 1.39, "DD-PBE0": 1.47, "r²SCAN": 1.6, "PBEsol": 1.83, "PBEsol on the mesh": 1.7}, "axial_b_MHz": {"HSE06": -0.29, "DD-PBE0": -0.3, "r²SCAN": -0.46, "PBEsol": -0.74, "PBEsol on the mesh": -0.75}, "principal_values_in_HSE06_MHz": [1.78, 1.58, 0.8], "axis_of_b_in_HSE06": "0.84 0.48 -0.25", "quadrupole_coupling_eQVzz/h_MHz": {"HSE06": -29.8, "DD-PBE0": -29.8, "r²SCAN": -28.8, "PBEsol": -27.6, "PBEsol on the mesh": -28.1}, "η_in_HSE06": 0.47}, {"nucleus": "¹⁴N", "count": 2, "role": "the one with the most spin in HSE06", "place_Å": "-0.76 -2.49 -1.83", "neighbours": "3 Al at 1.87 to 1.89 Å", "spin_on_each_atom": {"HSE06": 0.84, "DD-PBE0": 0.837, "r²SCAN": 0.812, "PBEsol": 0.73, "PBEsol on the mesh": 0.732}, "spin_in_its_sphere_in_HSE06": {"s": 0.021, "p": 0.522}, "isotropic_a_MHz": {"HSE06": 9.45, "DD-PBE0": 9.24, "r²SCAN": 16.9, "PBEsol": 7.03, "PBEsol on the mesh": 7.05}, "core's_part_of_a_in_HSE06_MHz": -12.5, "axial_b_MHz": {"HSE06": 12.5, "DD-PBE0": 12.5, "r²SCAN": 12.3, "PBEsol": 10.8, "PBEsol on the mesh": 10.8}, "principal_values_in_HSE06_MHz": [34.5, -3.12, -3.06], "axis_of_b_in_HSE06": "0.00 0.94 0.35", "quadrupole_coupling_eQVzz/h_MHz": {"HSE06": 5.59, "DD-PBE0": 5.59, "r²SCAN": 5.4, "PBEsol": 4.74, "PBEsol on the mesh": 4.77}, "η_in_HSE06": 0.02}, {"nucleus": "¹⁴N", "count": 1, "place_Å": "1.02 0.59 -1.74", "from_the_nearest_atom_with_the_most_spin_Å": 3.55, "neighbours": "3 Al at 1.89 to 1.94 Å and 1 Zr at 2.93 Å", "spin_on_each_atom": {"HSE06": 0.814, "DD-PBE0": 0.811, "r²SCAN": 0.773, "PBEsol": 0.67, "PBEsol on the mesh": 0.679}, "spin_in_its_sphere_in_HSE06": {"s": 0.02, "p": 0.511}, "isotropic_a_MHz": {"HSE06": 9.6, "DD-PBE0": 9.38, "r²SCAN": 16.7, "PBEsol": 6.83, "PBEsol on the mesh": 6.92}, "core's_part_of_a_in_HSE06_MHz": -12.2, "axial_b_MHz": {"HSE06": 12.2, "DD-PBE0": 12.2, "r²SCAN": 11.8, "PBEsol": 9.91, "PBEsol on the mesh": 10.1}, "principal_values_in_HSE06_MHz": [34.0, -2.64, -2.59], "axis_of_b_in_HSE06": "0.83 0.48 -0.30", "quadrupole_coupling_eQVzz/h_MHz": {"HSE06": 5.2, "DD-PBE0": 5.19, "r²SCAN": 4.91, "PBEsol": 4.06, "PBEsol on the mesh": 4.17}, "η_in_HSE06": 0.09}, {"nucleus": "²⁷Al", "count": 2, "place_Å": "-2.37 -3.16 -1.13", "from_the_nearest_atom_with_the_most_spin_Å": 1.88, "neighbours": "4 N at 1.87 to 1.88 Å", "spin_on_each_atom": {"HSE06": 0.0, "DD-PBE0": 0.0, "r²SCAN": -0.002, "PBEsol": 0.002, "PBEsol on the mesh": 0.002}, "spin_in_its_sphere_in_HSE06": {"s": -0.003, "p": -0.005, "d": 0.004}, "isotropic_a_MHz": {"HSE06": -9.72, "DD-PBE0": -9.66, "r²SCAN": -9.98, "PBEsol": -8.44, "PBEsol on the mesh": -8.03}, "axial_b_MHz": {"HSE06": 0.36, "DD-PBE0": 0.36, "r²SCAN": 0.28, "PBEsol": 0.34, "PBEsol on the mesh": 0.33}, "principal_values_in_HSE06_MHz": [-10.2, -9.98, -8.99], "axis_of_b_in_HSE06": "0.85 0.25 -0.46", "quadrupole_coupling_eQVzz/h_MHz": {"HSE06": 2.92, "DD-PBE0": 2.92, "r²SCAN": 2.71, "PBEsol": 2.76, "PBEsol on the mesh": 2.72}, "η_in_HSE06": 0.87}, {"nucleus": "²⁷Al", "count": 2, "place_Å": "0.84 -3.16 -1.14", "from_the_nearest_atom_with_the_most_spin_Å": 1.87, "neighbours": "4 N at 1.87 to 1.88 Å", "spin_on_each_atom": {"HSE06": 0.0, "DD-PBE0": 0.001, "r²SCAN": -0.002, "PBEsol": 0.002, "PBEsol on the mesh": 0.002}, "spin_in_its_sphere_in_HSE06": {"s": -0.003, "p": -0.005, "d": 0.005}, "isotropic_a_MHz": {"HSE06": -9.62, "DD-PBE0": -9.56, "r²SCAN": -9.9, "PBEsol": -8.25, "PBEsol on the mesh": -8.11}, "axial_b_MHz": {"HSE06": 0.39, "DD-PBE0": 0.4, "r²SCAN": 0.31, "PBEsol": 0.36, "PBEsol on the mesh": 0.35}, "principal_values_in_HSE06_MHz": [-10.1, -9.92, -8.83], "axis_of_b_in_HSE06": "0.87 -0.21 0.45", "quadrupole_coupling_eQVzz/h_MHz": {"HSE06": -2.43, "DD-PBE0": -2.44, "r²SCAN": -2.41, "PBEsol": -2.6, "PBEsol on the mesh": -2.51}, "η_in_HSE06": 0.91}, {"nucleus": "¹⁴N", "count": 1, "place_Å": "-0.90 -0.52 0.78", "from_the_nearest_atom_with_the_most_spin_Å": 3.27, "neighbours": "2 Al at 1.84 to 1.85 Å and 1 Zr at 1.96 Å", "spin_on_each_atom": {"HSE06": 0.145, "DD-PBE0": 0.147, "r²SCAN": 0.185, "PBEsol": 0.24, "PBEsol on the mesh": 0.234}, "spin_in_its_sphere_in_HSE06": {"s": 0.007, "p": 0.102}, "isotropic_a_MHz": {"HSE06": 5.5, "DD-PBE0": 5.47, "r²SCAN": 7.43, "PBEsol": 5.35, "PBEsol on the mesh": 5.34}, "core's_part_of_a_in_HSE06_MHz": -2.41, "axial_b_MHz": {"HSE06": 2.25, "DD-PBE0": 2.28, "r²SCAN": 2.83, "PBEsol": 3.45, "PBEsol on the mesh": 3.34}, "principal_values_in_HSE06_MHz": [10.0, 3.25, 3.25], "axis_of_b_in_HSE06": "0.04 0.02 1.00", "quadrupole_coupling_eQVzz/h_MHz": {"HSE06": -1.55, "DD-PBE0": -1.56, "r²SCAN": -1.62, "PBEsol": -1.81, "PBEsol on the mesh": -1.8}, "η_in_HSE06": 0.94}, {"nucleus": "²⁷Al", "count": 2, "place_Å": "2.46 -0.51 -1.20", "from_the_nearest_atom_with_the_most_spin_Å": 3.83, "neighbours": "4 N at 1.85 to 1.89 Å", "spin_on_each_atom": {"HSE06": 0.0, "DD-PBE0": 0.0, "r²SCAN": -0.002, "PBEsol": 0.002, "PBEsol on the mesh": 0.002}, "spin_in_its_sphere_in_HSE06": {"s": -0.003, "p": -0.004, "d": 0.004}, "isotropic_a_MHz": {"HSE06": -8.68, "DD-PBE0": -8.63, "r²SCAN": -8.79, "PBEsol": -7.24, "PBEsol on the mesh": -6.86}, "axial_b_MHz": {"HSE06": 0.51, "DD-PBE0": 0.51, "r²SCAN": 0.42, "PBEsol": 0.43, "PBEsol on the mesh": 0.41}, "principal_values_in_HSE06_MHz": [-9.29, -9.08, -7.67], "axis_of_b_in_HSE06": "0.73 -0.61 0.31", "quadrupole_coupling_eQVzz/h_MHz": {"HSE06": -6.07, "DD-PBE0": -6.07, "r²SCAN": -5.76, "PBEsol": -5.71, "PBEsol on the mesh": -5.63}, "η_in_HSE06": 0.38}, {"nucleus": "²⁷Al", "count": 2, "place_Å": "-0.76 -2.24 -3.71", "from_the_nearest_atom_with_the_most_spin_Å": 1.89, "neighbours": "4 N at 1.88 to 1.89 Å", "spin_on_each_atom": {"HSE06": 0.003, "DD-PBE0": 0.004, "r²SCAN": 0.001, "PBEsol": 0.005, "PBEsol on the mesh": 0.005}, "spin_in_its_sphere_in_HSE06": {"s": -0.003, "p": -0.004, "d": 0.005}, "isotropic_a_MHz": {"HSE06": -8.47, "DD-PBE0": -8.42, "r²SCAN": -8.81, "PBEsol": -7.36, "PBEsol on the mesh": -7.4}, "axial_b_MHz": {"HSE06": 0.47, "DD-PBE0": 0.47, "r²SCAN": 0.4, "PBEsol": 0.43, "PBEsol on the mesh": 0.42}, "principal_values_in_HSE06_MHz": [-9.04, -8.85, -7.54], "axis_of_b_in_HSE06": "0.00 -0.45 0.89", "quadrupole_coupling_eQVzz/h_MHz": {"HSE06": 4.1, "DD-PBE0": 4.1, "r²SCAN": 3.82, "PBEsol": 3.64, "PBEsol on the mesh": 3.56}, "η_in_HSE06": 0.23}], "agreement_between_methods": {"about": "Each is against HSE06. The overlap is 1 − Σ|s − s′|/Σ(|s| + |s′|) over all atoms, and is 1 where their spins are the same. The counts and the mean are over the shells above that have a principal value of 5 MHz or more in HSE06, and the mean is of the changes' sizes, in the principal value whose axis lies nearest to that of HSE06's largest. DD-PBE0 has nearly HSE06's share of exact exchange in this host, so their agreement is little test.", "DD-PBE0": {"overlap_of_the_atoms'_spins": 1.0, "shells_with_the_same_sign_of_a": "7 of 7", "same_strongest_shell": true, "mean_change_in_the_largest_principal_value_percent": 1}, "r²SCAN": {"overlap_of_the_atoms'_spins": 0.96, "shells_with_the_same_sign_of_a": "7 of 7", "same_strongest_shell": true, "mean_change_in_the_largest_principal_value_percent": 11}, "PBEsol": {"overlap_of_the_atoms'_spins": 0.88, "shells_with_the_same_sign_of_a": "7 of 7", "same_strongest_shell": true, "mean_change_in_the_largest_principal_value_percent": 17}}, "host_crystal": {"space_group": "P6_3mc", "primitive_cell_Å": ["3.1071 0.0000 0.0000", "-1.5536 2.6908 0.0000", "0.0000 0.0000 4.9789"], "supercell_matrix": [[-4, 0, 0], [1, -2, 2], [2, 5, 0]], "nearest_image_Å": 12.4}, "run_times": ["a rough start in PBEsol or PBEsol+U, an HSE06 relaxation, and the couplings in HSE06 and then in the three other methods, and in PBEsol on a mesh, in VASP (159 atoms): 3,802 s on 16 vCPUs (AMD EPYC).", "a rough start in PBEsol or PBEsol+U and an HSE06 relaxation of the other state, in VASP (159 atoms): 1,623 s on 16 vCPUs (AMD EPYC)."]}